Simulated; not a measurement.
{"formula": "Tl2PtNp3O12", "space_group": "R-3m", "property": "effective masses", "method": {"name": "r²SCAN without spin–orbit coupling or phonons, as the bare bands' conductivity masses, averaged over each edge's carriers at 300 K", "program": "The DFT code and BoltzTraP2 26.3.1", "known_error": "We have no test on magnets or on f bands, whose masses depend strongly on the functional."}, "notes": ["A carrier's mass is the harmonic mean over directions.", "The distance to the next band is the least at one k-point, among the states within 0.1 eV of the edge.", "The masses are averaged over magnetic domains.", "A density-of-states mass is that of one band with both spins which would hold as many carriers.", "The moments are held in their order, which a real crystal may have lost at 300 K. Another order, even of nearly the same energy, can halve or double a heavy mass.", "In reality an actinide's 5f bands are much changed by spin–orbit coupling and by correlation, which are left out, so the figures for any edge that is made of them are only a rough guide.", "Coordinates of k are in the reciprocal axes of the conventional cell.", "The remaining notes are on the crystal's structure and ground state.", "A partly filled 5f shell has several states in r²SCAN, and a calculation can end in one that is up to 0.1 eV per atom above the lowest, with another gap and another ranking of the magnetic orders.", "The ground state's moments on neptunium are the spins alone, without the orbital moments that spin–orbit coupling brings. The real moments on neptunium, and their order, may be quite different, or they may vanish.", "r²SCAN puts the filled 5f levels of neptunium too high and the empty ones too low, so the real gap may be much wider than r²SCAN's, as it was by 1.5 to 2 eV in our tests of three dioxides.", "With spin–orbit coupling a gap in r²SCAN is usually too narrow, so it needn't be nearer the real one than the gap without.", "r²SCAN can choose the wrong magnetic order, or give one to a crystal that really has none."], "caution": "Some of these results are doubtful; see the notes after them.", "values": {"electron_mass_mₑ": 2.3, "electron_masses_by_direction_mₑ": {"in the ab plane": 3.1, "along c": 1.4}, "electron_density_of_states_mass_mₑ": 1.9, "effective_density_of_conduction_states_at_300_K_per_cm3": 6.5e+19, "conduction_bottom_at": "zone-boundary point k = (0, 0, 1.5)", "distance_to_the_next_conduction_band_of_its_spin_eV": 0.06, "distance_to_the_conduction_bottom_of_the_other_spin_eV": 0.07, "hole_mass_mₑ": 2.1, "hole_masses_by_direction_mₑ": {"in the ab plane": 1.8, "along c": 3.1}, "hole_density_of_states_mass_mₑ": 1.6, "effective_density_of_valence_states_at_300_K_per_cm3": 5.1e+19, "valence_top_at": "zone-boundary point k = (0, 0, 1.5)", "distance_to_the_next_valence_band_of_its_spin_eV": 0.05, "distance_to_the_valence_top_of_the_other_spin_eV": 0.02}, "structure": {"cell": {"a": 7.814, "c": 17.8}, "sites": [["Tl", "6c", 0, 0, 0.3441], ["Pt", "3a", 0, 0, 0], ["Np", "9d", 0.5, 0, 0.5], ["O", "18h", 0.123, 0.877, 0.94], ["O", "18h", 0.1241, 0.8759, 0.1959]], "relaxed_in": "r²SCAN", "starting_structure": "a calculated one from the Alexandria database"}, "ground_state": {"method": "r²SCAN", "program": "dft", "energy_above_hull_meV_per_atom": 80, "magnetic_order": "ferrimagnetic", "kind_of_order_is_decided_in_this_method": false}, "notes_on_the_results": {"notes": ["The gap of these bands, 1.37 eV, is well under HSE06's, 2.57, so their edges may be other states than the real ones, or have other shapes.", "The remaining notes are on the crystal's structure and ground state.", "The magnetic order is undecided, since the lowest states are too close to rank with confidence.", "The gap depends on the order: in r²SCAN and on the same k-points, another state, with opposed spins and no net moment, has a gap that is 0.07 eV wider."]}, "run_times": {"this_property": ["r²SCAN single point with band energies, 5 runs (18 atoms, 6×6×6 k-mesh, spin-polarised): from 2.1 min (bands at 55 k-points) to 4.3 min (bands at 77 k-points) on 16 vCPUs (Intel Xeon), summing to 18 min.", "BoltzTraP2, band interpolation and Boltzmann transport (18 atoms, 16 bands, 379 irreducible k-points): 11 s on 4 vCPUs (AMD EPYC).", "Together these used 4.8 vCPU-hours."]}}